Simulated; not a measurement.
{"formula": "Na2UF8", "space_group": "I4/mmm", "property": "lattice thermal conductivity", "of": {"temperature_K": 300}, "method": {"name": "the phonons' Boltzmann equation by relaxation times, with three-phonon and isotope scattering, and wave-like tunnelling between branches, on forces from r²SCAN", "program": "The DFT code and phono3py 4.13, with our own scripts for the force constants", "known_error": "In our tests near 300 K, some in PBEsol, crystals that were too anharmonic for this method or had imaginary modes came out at 0.3 to 4 times the measured value."}, "notes": ["The crystal is taken as perfectly ordered, and any mixing of its elements on one kind of site, as in a solid solution, would usually lower the conductivity, and greatly if their masses differ widely.", "The vibrations are calculated without spin–orbit coupling, which can shift them with such heavy atoms.", "The remaining notes are on the crystal's structure and ground state.", "In our tests against measurement, r²SCAN bound uranium's fluorides and chlorides too strongly, by 0.06 to 0.24 eV per atom, and most at its highest valences.", "Where empty 5f levels set the gap, that in r²SCAN can be far narrower than a hybrid functional's, and we haven't tested it against measurement.", "With spin–orbit coupling a gap in r²SCAN is usually too narrow, so it needn't be nearer the real one than the gap without."], "caution": "Some of these results are doubtful; see the notes after them.", "structure": {"cell": {"a": 5.497, "c": 10.466}, "sites": [["Na", "4d", 0, 0.5, 0.25], ["U", "2a", 0, 0, 0], ["F", "16m", 0.2215, 0.2215, 0.1182]], "relaxed_in": "r²SCAN", "starting_structure": "a calculated one from the Materials Project"}, "values": {"conductivity_W_per_m_K": null}, "ground_state": {"method": "r²SCAN", "program": "dft", "energy_above_hull_meV_per_atom": 0, "magnetic_order": "none"}, "notes_on_the_results": {"notes": ["The conductivity isn't settled, since the fitted force constants give imaginary phonons, among them one of 21i cm⁻¹ at Γ, with 100% of its kinetic energy on F, so the crystal may be unstable at 0 K in this method, though the error from the fit or the k-points can be as large in a soft mode.", "With the imaginary modes simply left out, phono3py gives 1.4 W/(m K) at 300 K, as a mean over directions, with principal values from 1.2 to 1.9. That is by relaxation times and tunnelling, and without four-phonon scattering. It may be far off, and counts as no value. In our test in DFT, five real crystals with modes of up to 110i cm⁻¹ came out at 0.3 to 1.9 times their measured conductivities.", "Its harmonic spectrum, by frozen waves, leaves it unsettled whether any mode is imaginary. The lowest came out at 4i cm⁻¹ at Γ."]}, "run_times": {"this_property": ["Drawing of randomly displaced supercells: 1 s on 4 vCPUs (AMD EPYC).", "r²SCAN single point, 82 runs: from 11 s (33 atoms, 4 k-points) to 29 s (44 atoms, 2×2×2 k-mesh) on 4 vCPUs (AMD EPYC), summing to 29 min.", "r²SCAN single point, 2 runs (55 atoms, 12 k-points): 12 to 16 s each on 16 vCPUs (AMD EPYC).", "r²SCAN DFPT permittivity and Born charges with their ground state (11 atoms, 75 k-points): 80 s on 4 vCPUs (AMD EPYC).", "phono3py, harmonic phonons, after a fit of force constants to given forces (11 atoms, 810 q-points): 21 s on 16 vCPUs (AMD EPYC).", "phono3py, phonon Boltzmann transport by relaxation times with three-phonon scattering, after a fit of force constants to given forces (11 atoms, 810 q-points): 1.7 min on 16 vCPUs (AMD EPYC).", "Together these used 2.7 vCPU-hours."]}}